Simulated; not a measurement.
{"formula": "Li2BeF4", "space_group": "R-3", "property": "relaxed structure and ground state", "method": {"name": "HSEsol", "program": "dft", "in_general": "The crystal is relaxed with density functional theory in a plane-wave PAW code, using HSEsol, a hybrid of PBEsol with a quarter of exact exchange at short range, with spin. DFT starts from a learned potential's guess (PET-MAD or PET-OMat) where that lies near the starting structure, and from the starting structure too where the guess goes far. A few collinear magnetic orders are tried wherever a moment survives, and the relaxation keeps the starting symmetry unless such an order lowers it. All this is at 0 K, for perfectly ordered crystals, without zero-point energy, spin–orbit coupling, a Hubbard U or long-range dispersion forces. Here r²SCAN relaxes each crystal first and searches its magnetic orders. HSEsol then relaxes it again on a coarser k-mesh, and its energy is corrected to the usual mesh by the change that r²SCAN shows between the two. In HSE06, where we tested it, that leaves an error of about 2 meV per atom in an insulator, and up to 20 in a metal. Where both functionals give a crystal no moments and a gap of over 0.15 eV, and r²SCAN shows that the coarser mesh displaces its structure, that is corrected in the same way.", "caveats": ["HSEsol keeps HSE06's screening length, which HSE06's authors chose partly by its agreement with 13 solids' measured band gaps, and this crystal may have been among them."]}, "structure": {"cell": {"a": 13.211, "c": 8.828}, "sites": [["Li", "18f", 0.0159, 0.2076, 0.085], ["Li", "18f", 0.0206, 0.2145, 0.4184], ["Be", "18f", 0.0151, 0.2114, 0.7504], ["F", "18f", 0.0053, 0.323, 0.751], ["F", "18f", 0.0753, 0.2041, 0.8962], ["F", "18f", 0.0817, 0.2091, 0.6071], ["F", "18f", 0.1049, 0.2155, 0.2518]], "relaxed_in": "HSEsol", "starting_structure": "a measured one from the Crystallography Open Database", "before_relaxation": {"space_group": "R-3", "cell": {"a": 13.29, "c": 8.91}, "sites": [["Li", "18f", 0.0163, 0.2073, 0.0849], ["Li", "18f", 0.0215, 0.2154, 0.4184], ["Be", "18f", 0.0155, 0.2117, 0.7507], ["F", "18f", 0.0059, 0.3232, 0.7514], ["F", "18f", 0.075, 0.2035, 0.8959], ["F", "18f", 0.0818, 0.2092, 0.6077], ["F", "18f", 0.1058, 0.2163, 0.2519]]}}, "values": {"volume_Å3_per_atom": 10.59, "density_g_per_cm3": 2.22, "formation_energy_eV_per_atom": -3.263, "band_gap_eV": 10.05, "least_direct_gap_eV": 10.06, "magnetic_order": "none"}, "measured": ["Measured at an unlisted temperature: a = 13.290 Å and c = 8.910 Å (Burns and Gordon, Acta Crystallographica 20, 135, 1966; COD 2310361). The relaxed volume is 2.1% smaller. In the measured cell, the relaxed fractional coordinates put every atom within 0.02 Å of its measured place."], "notes_on_the_results": {"notes": ["Relaxed Li₂BeF₄: space group R-3, 42 atoms in the primitive cell, 10.59 Å³ per atom, 2.22 g/cm³", "Neighbours: Li1 and Li2 have 4 F at 1.84 to 1.88 Å [LiF₄ tetrahedron, angles 104 to 117°]. Be has 4 F (2 at 1.54 and 2 at 1.55 Å) [BeF₄ tetrahedron]. F1, F2, F3 and F4 have 1 Be at 1.54 to 1.55 Å and 2 Li at 1.84 to 1.88 Å. The shortest Li–Be distance is 2.93 Å, Li–Li 2.94 Å and Be–Be 3.96 Å.", "Formation energy: −3.263 eV per atom, from bcc Li (space group Im-3m), hcp Be (space group P6_3/mmc) and F₂ molecules.", "Magnetism: no moments.", "r²SCAN had relaxed the crystal to 10.70 Å³ per atom.", "Band gap (HSEsol): 10.05 eV, indirect, from a point near k = (0.01, 0.05, 0.31) to Γ. At their nearest, the two edges' k-points lie 0.22 Å⁻¹ apart. The least direct gap is 10.06 eV, at Γ. On this structure r²SCAN's gap is 8.64 eV, and direct. Here k is in the reciprocal axes of the conventional cell."]}, "run_times": {"this_calculation": ["The learned potential PET-MAD, first guess at the structure, which DFT may not use (42 atoms): 11 s on 4 vCPUs (AMD EPYC).", "r²SCAN single point, 3 runs (42 atoms): from 6 s (5×5×5 k-mesh) to 8 s (3×3×3 k-mesh, spin-polarised) on 16 vCPUs (AMD EPYC), summing to 21 s.", "r²SCAN single point (42 atoms, 2×2×2 k-mesh): 5 s on 4 vCPUs (AMD EPYC).", "r²SCAN relaxation (42 atoms, 3×3×3 k-mesh, 5 steps): 8 s on 16 vCPUs (AMD EPYC).", "HSEsol relaxation (42 atoms, 2×2×2 k-mesh, 4 steps): 2.1 min on 16 vCPUs (AMD EPYC).", "r²SCAN single point with band energies, 3 runs (42 atoms, 3×3×3 k-mesh): from 7 s (bands at 22 k-points) to 15 s (bands at 47 k-points) on 16 vCPUs, summing to 31 s.", "HSEsol single point with band energies (42 atoms, 3×3×3 k-mesh, bands at 1 k-point): 82 s on 16 vCPUs (Intel Xeon).", "Together these used 72 vCPU-minutes."]}}